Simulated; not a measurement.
{"formula": "CaIrSn2", "space_group": "Cmcm", "property": "relaxed structure and formation energy", "method": {"name": "r²SCAN", "program": "dft", "known_error": "On alloys and other crystals with few anions or none in our tests, it missed measured formation enthalpies by 0.05 eV per atom and volumes by 1.5% on average."}, "notes": ["A learned potential took the relaxation's first steps, and DFT finished it. No distortion of lower symmetry was looked for, except any that an order of spins or orbitals brings, so the crystal may be unstable against one.", "The values with spin–orbit coupling rest on a further run, with no atom moved. All the others leave it out.", "The hull is built from a list of measured and predicted phases of these elements, in the same method. Most of those were relaxed by a learned potential and then loosely by DFT, which in a few left the potential's cell as it was.", "In our tests the cohesive energies of 22 transition metals missed by 0.4 eV per atom on average, and a compound carries its elements' errors in proportion.", "The states at the Fermi level are averaged over about 0.1 eV.", "The formation energy is relative to fcc Ca, fcc Ir and grey Sn.", "Our list of phases has no other structure of this formula, so none was compared.", "r²SCAN puts grey tin, the reference for Sn, about 0.1 eV per atom too far below white tin, the metal (against the real difference in Mehl et al., arXiv:2010.07168). So a metal's formation energy can be about 0.1 eV too high for each Sn atom, as our fit to measured intermetallics also finds, with a wide scatter. That changes its energy above the hull only where elemental Sn is a competing phase."], "values": {"formation_energy_eV_per_atom": -0.629, "energy_above_hull_meV_per_atom": 0, "cohesive_energy_eV_per_atom": 4.56, "band_gap_eV": 0.0, "states_at_fermi_level_per_eV_per_atom": 0.34, "unenhanced_sommerfeld_coefficient_mJ_per_K2_per_mol_of_atoms": 0.81, "density_g_per_cm3": 8.77, "volume_Å3_per_atom": 22.24, "magnetic_order": "none", "formation_energy_with_spin_orbit_eV_per_atom": -0.62, "band_gap_with_spin_orbit_eV": 0.0, "states_at_fermi_level_with_spin_orbit_per_eV_per_atom": 0.37, "dimensions_of_bonding": 3, "is_polar": false, "nearest_neighbours_Å": {"Ir–Sn": 2.73, "Ca–Ir": 3.03}, "neighbours": {"Ca": "3 Ir (1 at 3.03 and 2 at 3.23 Å) and 10 Sn (4 at 3.23, 2 at 3.49 and 4 at 3.52 Å)", "Ir": "6 Sn (2 at 2.73 and 4 at 2.75 Å) and 3 Ca (1 at 3.03 and 2 at 3.23 Å)", "Sn": "3 Ir (1 at 2.73 and 2 at 2.75 Å), 4 Sn (1 at 3.08, 2 at 3.22 and 1 at 3.23 Å) and 5 Ca (2 at 3.23, 1 at 3.49 and 2 at 3.52 Å)"}, "lowest_mixture_of_other_formulas": [{"formula": "CaIr2Sn4", "space_group": "Pnma", "share_of_atoms": 0.583, "formation_energy_eV_per_atom": -0.505, "structure_is_from": "Alexandria"}, {"formula": "Ca3IrSn3", "space_group": "C2/m", "share_of_atoms": 0.292, "formation_energy_eV_per_atom": -0.712, "structure_is_from": "Alexandria"}, {"formula": "CaIrSn", "space_group": "Pnma", "share_of_atoms": 0.125, "formation_energy_eV_per_atom": -0.64, "structure_is_from": "OQMD"}], "energy_above_that_mixture_meV_per_atom": -47}, "structure": {"cell": {"a": 4.325, "b": 10.876, "c": 7.566}, "sites": [["Ca", "4c", 0, 0.0673, 0.25], ["Ir", "4c", 0, 0.7884, 0.25], ["Sn", "8f", 0, 0.3549, 0.0467]], "relaxed_in": "r²SCAN", "before_relaxation": {"source": "a calculated one from the Materials Project", "space_group": "Cmcm", "cell": {"a": 4.342, "b": 10.842, "c": 7.6}, "sites": [["Ca", "4c", 0, 0.068, 0.25], ["Ir", "4c", 0, 0.7888, 0.25], ["Sn", "8f", 0, 0.3544, 0.0472]]}}, "notes_on_the_results": {"notes": ["The relaxed crystal is itself among the listed phases, one from the Materials Project, and the Materials Project or the COD lists a sample in its space group.", "No moments survive from a start with parallel spins."]}, "run_times": {"relaxation_and_ground_state": ["r²SCAN single point, 4 runs (8 atoms): from 6 s (240 k-points, light settings) to 15 s (240 k-points, spin-polarised, light settings) on 4 vCPUs (AMD EPYC), summing to 41 s.", "r²SCAN relaxation (8 atoms, 240 k-points, 7 steps): 16 s on 16 vCPUs (AMD EPYC).", "r²SCAN single point with band energies (8 atoms, 240 k-points, bands at 244 k-points): 14 s on 16 vCPUs (Intel Xeon).", "r²SCAN single point with density of states (8 atoms, 108 k-points, 864-point k-mesh for the density of states): 12 s on 4 vCPUs (AMD EPYC).", "r²SCAN+SOC single point with density of states (8 atoms, 108 k-points, 864-point k-mesh for the density of states): 62 s on 16 vCPUs (AMD EPYC).", "Together these used 28 vCPU-minutes."]}}